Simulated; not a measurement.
{"formula": "Sc2Mn3Rh", "space_group": "P6_3/mmc", "property": "relaxed structure and formation energy", "method": {"name": "r²SCAN", "program": "dft", "known_error": "On magnetic metals in our tests, it missed measured formation enthalpies by 0.08 eV per atom and volumes by 2% on average. Its competing phases and elements may have used any of our builds. Put on one zero, their energies agreed within 0.13 meV per atom in nine of ten, but about one magnetic run in fifty ended in another state."}, "notes": ["A learned potential took the relaxation's first steps, and DFT finished it. No distortion of lower symmetry was looked for, except any that an order of spins or orbitals brings, so the crystal may be unstable against one.", "The hull is built from a list of measured and predicted phases of these elements, in the same method. Most of those were relaxed by a learned potential and then loosely by DFT, which in a few left the potential's cell as it was.", "In our tests the cohesive energies of 22 transition metals missed by 0.4 eV per atom on average, and a compound carries its elements' errors in proportion.", "The states at the Fermi level are averaged over about 0.1 eV.", "The formation energy is relative to hcp Sc (ferromagnetic in r²SCAN, unlike the real metal; the moments lower that metal by about 40 meV per Sc atom), antiferromagnetic δ-Mn (lower in r²SCAN than its usual form) and fcc Rh.", "Our list of phases has no other structure of this formula, so none was compared.", "r²SCAN can give a metal moments that are too large, or that the real one lacks, and can choose the wrong order.", "r²SCAN's large moments on Mn made several metals' volumes over 5% too large in our tests."], "caution": "Some of these results are doubtful; see the notes after them.", "structure": {"cell": {"a": 5.165, "c": 8.587}, "sites": [["Sc", "4f", "1/3", "2/3", 0.0623], ["Mn", "6h", 0.8316, 0.6632, 0.25], ["Rh", "2a", 0, 0, 0]], "relaxed_in": "r²SCAN", "before_relaxation": {"source": "a calculated one from the Alexandria database", "space_group": "P6_3/mmc", "cell": {"a": 4.796, "c": 8.73}, "sites": [["Sc", "4f", "1/3", "2/3", 0.0684], ["Mn", "6h", 0.8263, 0.6526, 0.25], ["Rh", "2a", 0, 0, 0]]}}, "values": {"formation_energy_eV_per_atom": -0.388, "energy_above_hull_meV_per_atom": 45, "cohesive_energy_eV_per_atom": 4.25, "band_gap_eV": 0.0, "states_at_fermi_level_per_eV_per_atom": 0.74, "unenhanced_sommerfeld_coefficient_mJ_per_K2_per_mol_of_atoms": 1.75, "density_g_per_cm3": 5.99, "volume_Å3_per_atom": 16.53, "magnetic_order": "ferrimagnetic", "kind_of_order_is_decided_in_this_method": true, "net_moment_μB_per_formula_unit": 2.47, "dimensions_of_bonding": 3, "is_polar": false, "nearest_neighbours_Å": {"Mn–Mn": 2.56, "Mn–Rh": 2.62, "Sc–Rh": 3.03}, "neighbours": {"Sc": "3 Rh at 3.03 Å, 9 Mn (6 at 3.04 and 3 at 3.06 Å) and 4 Sc (3 at 3.17 and 1 at 3.22 Å)", "Mn": "4 Mn (2 at 2.56 and 2 at 2.61 Å), 2 Rh at 2.62 Å and 6 Sc (4 at 3.04 and 2 at 3.06 Å) [icosahedron]", "Rh": "6 Mn at 2.62 Å and 6 Sc at 3.03 Å [icosahedron]"}, "lowest_mixture_of_other_formulas": [{"formula": "Sc6Mn23", "space_group": "Fm-3m", "share_of_atoms": 0.439, "formation_energy_eV_per_atom": -0.098, "structure_is_by_analogy": true}, {"formula": "ScRh", "space_group": "Pm-3m", "share_of_atoms": 0.333, "formation_energy_eV_per_atom": -1.075, "structure_is_from": "the Materials Project"}, {"formula": "ScMn2", "space_group": "Fd-3m", "share_of_atoms": 0.227, "formation_energy_eV_per_atom": -0.138, "structure_is_by_analogy": true}], "energy_above_that_mixture_meV_per_atom": 45}, "notes_on_the_results": {"notes": ["A non-collinear magnetic order, of which none was calculated, is likely to be lower.", "In its magnetic order, a distortion strains the crystal by up to 2.8% and shifts atoms by up to 0.02 Å, which is averaged out in the structure that is given."]}, "run_times": {"relaxation_and_ground_state": ["The learned potential PET-OMat, first guess at the structure, which DFT may not use (12 atoms): 7 s on 4 vCPUs (AMD EPYC).", "r²SCAN single point, 2 runs (12 atoms, spin-polarised): 48 s (320 k-points, light settings) and 67 s (75 k-points) on 4 vCPUs (Intel Xeon).", "r²SCAN relaxation, 6 runs (12 atoms, spin-polarised): from 14 s (245 k-points, 4 steps) to 86 s (245 k-points, 6 steps) on 16 vCPUs (Intel Xeon), summing to 5.5 min.", "r²SCAN single point, 5 runs (12 atoms, spin-polarised, light settings): from 18 s (320 k-points) to 41 s (384 k-points) on 4 vCPUs (Intel Xeon), summing to 2.4 min.", "r²SCAN single point, 17 runs (spin-polarised): from 12 s (12 atoms, 320 k-points, light settings) to 44 s (24 atoms, 160 k-points, light settings) on 16 vCPUs (Intel Xeon), summing to 7.3 min.", "r²SCAN single point with band energies (12 atoms, 500 k-points, bands at 208 k-points, spin-polarised): 39 s on 16 vCPUs (Intel Xeon).", "Together these used 3.9 vCPU-hours."]}}